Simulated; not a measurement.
{"formula": "BaAg2Sb2", "space_group": "P4/nmm", "property": "optical response and colour of a metal", "method": {"name": "r²SCAN+rVV10", "program": "dft", "known_error": "In our tests on 21 metals, its reflectance near 633 nm missed the measured one by 4 percentage points in the median, but by 19 to 28 in copper, TiN and AuAl₂, and in an earlier test by 38 in VN."}, "notes": ["The spectrum is that of independent particles, without local fields or spin–orbit coupling. The free electrons' damping isn't calculated, but taken as 0.1 eV. The transitions between bands are smeared by 0.1 eV, and their lifetimes, which would smooth peaks and dips, are left out.", "A reflectance is a flat surface's at normal incidence, and the colour is that of its mirror reflection in daylight. They and ε are means over polarisations. The film is free-standing and has that mean ε, and the sunlight is AM1.5G. The sphere is far smaller than the wavelength, and a value for a range is a mean over photon energy. The dip is the lowest clear local minimum from 390 to 750 nm, and its place is only rough.", "r²SCAN+rVV10 puts the filled d bands of Ag too high, so any transitions from them begin too low, in a true metal by some tenths of an eV.", "The lowest plasmon is taken as the first energy at which ε₁ rises through zero with an ε₂ under 2, or under 5 if that zero is sharp. The strongest peak of energy loss can lie far higher."], "values": {"unscreened_plasma_energy_of_free_electrons_eV": 4.19, "least_unscreened_plasma_energy_over_polarisations_eV": 2.09, "polarisation_of_plasmon_and_onset": "across c", "lowest_plasmon_eV": 1.69, "interband_onset_eV": null, "width_of_clear_window_above_plasmon_eV": 0.0, "reflectance_percent": {"450 nm": 46, "550 nm": 39, "633 nm": 35, "650 nm": 33}, "permittivity_at_633_nm": {"ε1": 11, "ε2": 9.3}, "dip_in_reflectance": {"wavelength_nm": 700, "reflectance_percent": 28}, "interband_ε2": {"0.5 eV": 31, "0.75 eV": 18, "1 eV": 8.4, "1.25 eV": 4.9, "1.5 eV": 3.7, "2 eV": 10, "3 eV": 15, "5 eV": 7.0}, "colour_CIELAB": {"L*": 69, "a*": -1, "b*": -8, "C*": 8}, "sunlight_absorbed_by_an_opaque_piece_percent": 51, "daylight_through_a_10_nm_film_percent": 33, "width_of_hyperbolic_range_eV": 0.56, "absorption_of_a_small_sphere_in_water_um2_per_um3": {"400 to 700 nm": 13, "700 to 1350 nm": 11}, "mean_interband_ε2_from_800_to_2500_nm": 11}, "structure": {"origin_choice": 2, "cell": {"a": 4.809, "c": 11.583}, "sites": [["Ba", "2c", 0.25, 0.25, 0.2426], ["Ag", "2a", 0.75, 0.25, 0], ["Ag", "2c", 0.25, 0.25, 0.6335], ["Sb", "2b", 0.75, 0.25, 0.5], ["Sb", "2c", 0.25, 0.25, 0.8684]], "relaxed_in": "r²SCAN+rVV10", "starting_structure": "a calculated one from the Open Quantum Materials Database"}, "ground_state": {"method": "r²SCAN+rVV10", "program": "dft", "energy_above_hull_meV_per_atom": 6, "magnetic_order": "none"}, "notes_on_the_results": {"notes": ["The free electrons' plasma energy is 4.19 eV (4.9 across c and 2.1 along c). The plasmon is given for light polarised across c, where the crystal conducts best. With the transitions between bands, the lowest plasmon lies at 1.69 eV, where that polarisation's ε₁ rises through zero and ε₂, with the free electrons' part, is 4.2. With such a loss a zero counts only if its width is under a fifth of its energy, and this one's width is 0.32 eV. By axis, the lowest plasmons are: 1.69 eV across c and none under 8 eV (a zero at 0.79 eV is too damped) along c.", "Up to 8 eV, the mean ε₂ of the transitions between bands has a local peak of 16 at 2.7 eV. For light polarised across c, the ε₂ of the transitions between bands is already over 1 at 0.3 eV, the lowest energy that is looked at, so no onset is given. It is over 1 at the plasmon, so no clear window, in which it would stay under 1, opens there.", "At 633 nm, by axis, ε is 5.3 + 6.8i across c and 23 + 14i along c. Depending on the polarisation, it reflects 29% across c and 47% along c, a contrast of 18 points.", "Between 0.5 and 5 eV, a small sphere of it in water absorbs with its most prominent peak at 1.58 eV, where its cross-section for each volume is 25 μm² per μm³ and ε is −2.9 + 4.5i for the polarisation that absorbs most. By 5 eV that cross-section has risen further, to 74. The sphere's plasmon needs ε₁ near −3.5 and a small ε₂.", "From 0.94 eV to 1.50 eV the crystal is hyperbolic: ε₁ is negative for one polarisation and positive for another, and in both larger in size than ε₂. The loss matters least at 1.08 eV, where ε is −21 + 11i across c and 7.0 + 3.0i along c. Its lower end is set by the positive ε₁, and just beyond it ε is 3.8 + 4.1i along c. Its upper end is set by the negative ε₁, and just beyond it ε is −4.7 + 4.8i across c.", "The remaining notes are on the crystal's structure and ground state.", "The crystal lies 6 meV per atom above another structure of this formula, one from our own calculations in space group C2/m."]}, "run_times": {"this_property": ["r²SCAN+rVV10 single point with independent-particle optics (10 atoms, 256 k-points, 128-point k-mesh for the optics, 164 bands, k·p interpolation between the k-points): 2.0 min on 4 vCPUs (AMD EPYC)."]}}